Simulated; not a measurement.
{"material": "amorphous Zn₄₆Ga₃₄Hf₂₀ oxide", "family": "amorphous oxide semiconductors", "design": {"base": "Zn", "second": "Ga", "second_percent": 34, "third": "Hf", "third_percent": 20, "fourth": null, "fourth_percent": 0}, "nominal_atomic_percent": {"Ga": 14.35, "Hf": 8.44, "O": 57.81, "Zn": 19.41}, "method": "One cell of this glass, which learned potentials quenched from the melt and DFT then relaxed. One cell's values scatter about the glass's. Springs kept the hot anions from pairing. So fast a quench leaves more disorder than a real glass has, and the composition may really crystallise or unmix. VASP then calculated the cells in r²SCAN+rVV10 at one k-point, without spin. A cell counts as relaxed if no force is over 0.15 eV/Å. A learned potential proposes how the ions follow a strain or a field, and directions in which it slides are pinned. That can leave one cell's modulus a fifth too high. The moduli are Voigt's averages, an upper bound. Neighbours are counted within 1.32 times the cation's usual distance to its three nearest anions, and their means are over the cations. The mean bond length averages each kind of bond's median. The formation energy is from the elements' crystals and molecules, whose runs had their own cutoff and k-meshes, with no correction. The electrons' responses are plain r²SCAN's. The spectrum is of independent electrons on a finer mesh, with the empty bands raised by HSE06's shift. Tauc's line is fitted where α is 30,000 to 200,000 per cm, and no gap is given where it ends well below the cells' lowest transitions. The index is at 633 nm, from ε∞ in a finite field, with that spectrum's dispersion.", "check_against_measurements": {"summary": "Against measurements on dense films and bulk glasses of oxides and oxynitrides, this method's mean error, and its root-mean-square error in a change, were: density 1% low and 5% (45 cases); Young's modulus 18% low and 21% (29 cases); index 1% high and 3% (34 cases); dielectric constant κ 3% low and 37% (76 cases); Tauc gap 13% low and 23% (31 cases, and 1 with no value). Over amorphous materials of all sorts, they were 1% high and 2% for 50 bond lengths, and 1% high and 13% for 53 coordination numbers. No formation energy or thermal conductivity was compared.", "properties": {"density": {"bar": "met", "least_change_taken_as_resolved": "12%"}, "Young's modulus": {"bar": "missed, with an error in a change of 21% (23% among films), against a bar of 11% and 64% for predicting no change", "least_change_taken_as_resolved": "26%"}, "refractive index": {"bar": "missed, with an error in a change of 4.1% among films, against a bar of 3.5% and 19% for predicting no change", "least_change_taken_as_resolved": "7%"}, "dielectric constant κ": {"bar": "missed, with an error in a change of 37% (45% among films), against a bar of 15% and 90% for predicting no change", "least_change_taken_as_resolved": "57%"}, "mean bond length": {"bar": "missed, with an error in a change of 2.7% among films, against a bar of 2% and 22% for predicting no change", "least_change_taken_as_resolved": "4%"}, "mean coordination number": {"bar": "missed, with an error in a change of 13% (15% among films), against a bar of 10% and 69% for predicting no change", "least_change_taken_as_resolved": "17%"}}}, "atoms_in_the_cell": {"Ga": 14, "Hf": 8, "O": 56, "Zn": 19}, "density_g_per_cm3": 6.524, "youngs_modulus_gpa": 118.3, "mean_coordination": 4.634, "mean_bond_length_angstrom": 1.974, "formation_energy_ev_per_atom": -2.255, "static_dielectric_constant": 13.323, "refractive_index": 1.982, "bulk_modulus_gpa": 97.239, "shear_modulus_gpa": 45.597, "electronic_dielectric_constant": 3.804, "hse06_gap_between_levels_at_gamma_ev": 3.621, "failures": [], "structure_from_the_learned_potential": {"cubic_cell_side_angstrom": 10.548, "positions_angstrom": {"Ga": [[6.368, 10.123, 10.43], [2.573, 9.357, 6.006], [1.173, 9.732, 1.873], [4.681, 5.977, 1.375], [9.11, 7.794, 3.088], [5.937, 2.814, 3.06], [6.685, 8.428, 5.172], [8.098, 2.671, 8.361], [8.999, 9.719, 0.405], [7.602, 5.32, 6.667], [0.461, 2.12, 3.042], [6.845, 5.443, 3.624], [10.327, 10.103, 4.868], [2.106, 7.011, 3.405]], "Hf": [[8.572, 3.415, 0.771], [0.66, 1.783, 10.128], [10.228, 7.504, 6.497], [2.232, 7.054, 8.565], [5.54, 0.639, 6.037], [4.418, 6.058, 6.176], [8.401, 2.391, 5.282], [2.733, 4.251, 10.234]], "O": [[8.637, 6.042, 3.298], [1.416, 0.254, 5.618], [4.275, 7.508, 7.47], [7.583, 0.126, 1.226], [10.33, 8.26, 4.433], [1.045, 7.945, 2.06], [4.386, 5.913, 10.046], [4.216, 3.374, 9.148], [9.141, 2.058, 9.773], [3.897, 10.272, 6.865], [8.154, 7.089, 6.562], [10.312, 2.596, 1.431], [9.304, 5.239, 0.36], [8.813, 0.571, 4.563], [7.663, 8.754, 3.665], [2.3, 2.465, 3.347], [10.54, 5.702, 5.698], [5.518, 8.566, 0.265], [5.135, 0.545, 9.509], [2.356, 2.339, 0.477], [3.572, 4.499, 1.51], [9.775, 9.501, 6.67], [0.906, 3.659, 9.352], [1.642, 8.083, 6.891], [9.426, 1.833, 7.011], [7.005, 1.743, 7.087], [0.418, 0.261, 3.146], [2.854, 8.7, 9.537], [7.671, 4.336, 5.111], [6.441, 5.955, 1.799], [0.158, 10.38, 0.42], [4.346, 2.211, 5.876], [5.176, 1.856, 1.711], [5.809, 4.999, 7.154], [3.016, 10.124, 1.903], [6.577, 1.634, 4.369], [3.744, 7.327, 2.257], [8.614, 4.385, 7.889], [1.12, 5.483, 2.844], [5.421, 9.8, 4.484], [2.783, 8.434, 4.446], [1.736, 6.046, 10.288], [2.917, 5.652, 4.795], [0.131, 6.779, 8.353], [7.985, 9.693, 9.329], [10.072, 3.04, 4.313], [1.842, 2.957, 6.497], [5.915, 6.763, 4.895], [6.949, 3.362, 9.892], [7.608, 3.348, 2.449], [6.784, 9.469, 6.736], [7.003, 6.66, 9.259], [8.997, 8.039, 1.204], [5.233, 4.356, 3.727], [1.674, 0.855, 8.692], [2.878, 5.317, 7.568]], "Zn": [[7.546, 8.124, 8.132], [1.531, 4.783, 6.157], [3.319, 1.515, 1.906], [3.576, 3.113, 7.407], [3.595, 8.632, 0.72], [2.613, 1.794, 5.123], [4.169, 9.075, 3.276], [10.103, 4.979, 3.962], [7.39, 0.085, 3.205], [5.875, 4.87, 9.125], [3.38, 10.458, 8.781], [0.755, 1.471, 7.136], [3.095, 4.317, 3.365], [7.741, 6.656, 0.523], [5.175, 7.546, 9.189], [5.311, 2.274, 10.351], [0.4, 6.26, 1.14], [10.121, 5.058, 9.006], [8.407, 0.04, 7.401]]}}, "structure_relaxed_by_dft": {"cubic_cell_side_angstrom": 10.496, "positions_angstrom": {"Ga": [[6.317, 10.199, 10.399], [2.556, 9.313, 6.004], [1.122, 9.692, 1.674], [4.648, 5.689, 1.645], [9.402, 7.737, 2.911], [5.818, 2.802, 2.948], [7.034, 8.332, 5.252], [7.981, 2.674, 8.275], [8.926, 9.789, 0.358], [7.435, 5.343, 6.544], [0.33, 1.995, 2.976], [7.112, 5.222, 3.272], [10.189, 9.953, 4.742], [1.889, 7.221, 3.495]], "Hf": [[8.534, 3.358, 0.678], [0.681, 1.787, 9.918], [10.204, 7.455, 6.555], [2.118, 7.21, 8.742], [5.566, 0.591, 5.866], [4.234, 6.277, 6.222], [8.311, 2.41, 5.249], [2.725, 4.296, 10.019]], "O": [[8.873, 5.98, 3.125], [1.392, 0.171, 5.414], [4.089, 7.591, 7.738], [7.561, 0.29, 1.225], [0.203, 8.047, 4.476], [0.791, 7.907, 2.045], [4.447, 5.79, 10.202], [4.245, 3.413, 8.925], [9.066, 2.013, 9.642], [3.922, 10.258, 6.755], [8.08, 7.102, 6.46], [10.28, 2.572, 1.329], [9.22, 5.19, 0.315], [8.729, 0.621, 4.554], [8.123, 8.717, 3.818], [2.147, 2.39, 3.232], [0.006, 5.588, 5.907], [5.58, 8.619, 0.406], [5.107, 0.578, 9.37], [2.421, 2.289, 0.22], [3.329, 4.367, 1.484], [9.608, 9.4, 6.492], [0.839, 3.703, 9.213], [1.551, 8.214, 7.047], [9.352, 1.804, 6.959], [6.897, 1.827, 6.945], [0.155, 0.13, 2.973], [2.808, 8.769, 9.813], [7.622, 4.402, 4.964], [6.436, 6.221, 1.833], [0.158, 10.362, 0.241], [4.357, 2.15, 5.568], [5.099, 1.819, 1.602], [5.663, 5.124, 7.059], [2.86, 10.105, 2.001], [6.557, 1.721, 4.251], [3.658, 7.2, 2.377], [8.476, 4.383, 7.739], [1.192, 5.531, 3.033], [5.69, 9.731, 4.281], [3.061, 7.956, 4.824], [1.698, 6.046, 10.356], [3.028, 5.146, 5.12], [10.488, 6.892, 8.467], [7.906, 9.745, 9.25], [9.995, 3.003, 4.263], [1.916, 2.812, 6.501], [5.739, 7.003, 4.976], [6.895, 3.356, 9.807], [7.516, 3.483, 2.354], [6.777, 9.483, 6.733], [6.927, 6.665, 9.172], [8.858, 8.122, 1.121], [5.234, 4.512, 3.311], [1.62, 0.731, 8.524], [2.732, 5.429, 7.867]], "Zn": [[7.383, 8.155, 8.119], [1.552, 4.658, 6.444], [3.216, 1.514, 1.8], [3.766, 2.995, 7.174], [3.746, 8.703, 1.022], [2.573, 1.758, 4.981], [4.711, 8.198, 3.668], [10.145, 4.936, 4.145], [7.338, 10.484, 3.174], [5.814, 4.887, 9.043], [3.371, 10.357, 8.75], [0.728, 1.365, 6.965], [2.815, 4.314, 3.374], [7.683, 6.736, 0.46], [5.068, 7.496, 9.399], [5.178, 2.313, 10.217], [0.398, 5.95, 1.23], [9.974, 5.083, 8.879], [8.399, 0.07, 7.405]]}}, "run_times": ["melt and quench on the learned potential PET-MAD-S 1.6 (with VASP's single points, to correct its pressure), 6 runs (97 to 100 atoms): 1,987 to 3,114 s each on 16 vCPUs (AMD EPYC, Intel Xeon).", "r²SCAN+rVV10 relaxation in VASP, 6 runs (97 to 100 atoms): 851 to 3,587 s each on 16 vCPUs (AMD EPYC, Intel Xeon).", "r²SCAN response to a field in VASP, 4 runs (97 to 100 atoms): 908 to 1,948 s each on 16 vCPUs (AMD EPYC, Intel Xeon).", "r²SCAN+rVV10 force constants in VASP, 4 runs (97 to 100 atoms): 1,369 to 1,708 s each on 16 vCPUs (AMD EPYC, Intel Xeon).", "r²SCAN+rVV10 elastic constants in VASP, 6 runs (97 to 100 atoms): 2,129 to 3,684 s each on 16 vCPUs (AMD EPYC, Intel Xeon).", "HSE06 levels in VASP, 4 runs (97 to 100 atoms): 339 to 567 s each on 16 vCPUs (AMD EPYC).", "r²SCAN optical spectrum in VASP, 4 runs (97 to 100 atoms): 1,439 to 3,209 s each on 16 vCPUs (AMD EPYC, Intel Xeon)."]}